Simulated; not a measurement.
{"formula": "MgCdTe2", "space_group": "Cm", "property": "point defect", "of": {"defect": "Cd on Te's site", "site_is_one_of": [["Te", "2a", 0.065, 0, 0.6922], ["Te", "2a", 0.3123, 0, 0.4398], ["Te", "2a", 0.5613, 0, 0.1826], ["Te", "2a", 0.814, 0, 0.9322]]}, "method": {"name": "DD-RSH-CAM supercell at one k-point, with the atoms held where r²SCAN+rVV10 left them after a search in PBEsol, and corrected for its size", "program": "VASP 6.6.1, with our DFT code for the band gap and the permittivities, and pydefect 0.10.1 for the correction", "known_error": "This sort of defect wasn't checked systematically, but donors' levels deeper than 0.1 eV were 0.4 eV from measured ones on average, and anion vacancies' 0.2 eV."}, "notes": ["Charges from +2 to −4 were calculated, in a supercell of 48 atoms whose images lie 12.1 Å apart. There, at one mean-value k-point, away from Γ, VASP relaxed 24 defect structures with PBEsol, and then, with r²SCAN+rVV10, the best at each charge that the defect held. A relaxation stops, often at its first step in the second functional, once it is predicted to gain under 4 meV more in the first or 8 meV in the second, and that gain is counted. One that runs out of steps may have up to 50 meV left. The size correction (after Kumagai and Oba) uses a static permittivity of 8.6 to 8.7 by axis. Of the four sites that Te has, only three were calculated.", "Only the nearest neighbours are listed, so longer bonds may be left out.", "The remaining notes are on the crystal's structure and ground state.", "The gap in r²SCAN+rVV10 is typically 20 to 30% too narrow, by our tests.", "With spin–orbit coupling a gap in r²SCAN+rVV10 is usually too narrow, so it needn't be nearer the real one than the gap without."], "caution": "Some of these results are doubtful; see the notes after them.", "values": {"host_band_gap_eV": 2.93, "stable_charges": [2, 0, -1], "further_charges_may_be_stable": true, "transition_levels": [{"charges": "+2/0", "above_valence_band_eV": 1.66, "below_conduction_band_eV": 1.27}, {"charges": "0/-1", "above_valence_band_eV": 2.5, "below_conduction_band_eV": 0.43}]}, "structure": {"cell": {"a": 15.197, "b": 4.586, "c": 7.92, "beta": 100.07}, "sites": [["Mg", "2a", 0, 0, 0], ["Mg", "2a", 0.2507, 0, 0.7508], ["Cd", "2a", 0.5011, 0, 0.5003], ["Cd", "2a", 0.7504, 0, 0.2471], ["Te", "2a", 0.065, 0, 0.6922], ["Te", "2a", 0.3123, 0, 0.4398], ["Te", "2a", 0.5613, 0, 0.1826], ["Te", "2a", 0.814, 0, 0.9322]], "relaxed_in": "r²SCAN+rVV10", "starting_structure": "a calculated one from the Alexandria database"}, "ground_state": {"method": "r²SCAN+rVV10", "program": "our DFT code", "energy_above_hull_meV_per_atom": 2, "magnetic_order": "none"}, "notes_on_the_results": {"notes": ["VASP then ran DD-RSH-CAM on five of the defect's structures and on the perfect cell, with the atoms held. Those are the states that were stable in r²SCAN or might become so, and the hybrid hasn't tested any other charge. The valence-band top is the perfect cell's highest level, moved by r²SCAN's step from its k-point to the true top, and the gap of 2.9 eV is DD-RSH-CAM's by our DFT code. These values leave out spin–orbit coupling, which narrows the ground state's gap by 0.25 eV. DD-RSH-CAM's share of exact exchange falls from 100% at short range to 17% at long range, which is the inverse of the crystal's electronic permittivity, and is half way between at 0.4 Å.", "As the Fermi level rises through the gap, the defect's charge seems to go from +2 to 0, then −1. (+2/0) lies 1.66 eV above the valence-band top and 1.27 eV below the conduction-band bottom. It takes more than one electron at once, but there the charge +1 lies 0.05 eV higher, so near that a negative U isn't shown. (0/−1) lies 2.50 eV above the valence-band top and 0.43 eV below the conduction-band bottom.", "Counting from the valence-band top, the study from r²SCAN+rVV10's energies, in HSE06's gap of 2.4 eV, has (+2/0) at 1.22 eV; (0/−1) at 2.13 eV. That puts (+2/0) 1.17 eV and (0/−1) 0.26 eV below HSE06's conduction-band bottom.", "At a charge of −1, with one unpaired electron and 58% of the atoms' spin on one Cd and two Mg, it has 3 Mg at 2.74 to 3.02 Å and 1 Cd at 2.81 Å, where Te had 3 Mg at 2.79 Å and 1 Cd at 2.83 Å, and lies 0.5 Å off the site, and one Cd atom has moved 1.4 Å off its site. At a charge of 0, it has 1 Cd at 2.78 Å and 3 Mg at 2.85 to 3.13 Å, where Te had 3 Mg at 2.79 Å and 1 Cd at 2.83 Å, and lies 0.5 Å off the site, and one Cd atom has moved 1.3 Å off its site. At a charge of +2, it has 3 Mg at 3.07 to 3.10 Å and 3 Te at 3.33 Å, where Te had 3 Mg at 2.79 Å and 1 Cd at 2.83 Å (of which 1 Cd is now 5.21 Å away), and lies 1.7 Å off the site.", "It didn't settle on every site, so a lower one may have been missed.", "The study in r²SCAN has these doubts, which the hybrid hasn't tested. A separate search, for the crystal's doping limits, found this defect lower, with a formation energy at the valence-band top of 0.17 eV at a charge of +2, 1.23 eV at +1, 4.60 eV at −1 and 6.73 eV at −2, though perhaps on another site. So a stable charge or a level may be missing or wrong here."]}, "run_times": {"this_property": ["Our DFT code, r²SCAN DFPT permittivity and Born charges with their ground state (8 atoms, 72 k-points, further k-points of its own for the field's response): 49 s on 16 vCPUs (AMD EPYC).", "Our DFT code, RPA@r²SCAN dielectric matrix at one q-point with its ground state (8 atoms, 3 k-points, 1,133 empty bands, 150 eV screening cutoff): 35 s on 16 vCPUs (AMD EPYC).", "Our DFT code, DD-RSH-CAM single point (8 atoms, 36 k-points): 68 s on 16 vCPUs (AMD EPYC).", "Our DFT code, DD-RSH-CAM's screened stand-in single point with band energies (8 atoms, 36 k-points, bands at 1 k-point): 92 s on 16 vCPUs (AMD EPYC).", "Our DFT code, r²SCAN single point, 2 runs (8 atoms): 9 s (36 k-points) and 25 s (128 k-points) on 4 vCPUs.", "Our DFT code, r²SCAN single point with band energies (8 atoms, 36 k-points, bands at 100 k-points): 13 s on 16 vCPUs (AMD EPYC).", "Our DFT code, r²SCAN single point with band energies, 4 runs (8 atoms): from 8 s (36 k-points, bands at 10 k-points) to 24 s (80 k-points, bands at 4 k-points) on 4 vCPUs (AMD EPYC), summing to 51 s.", "Our DFT code, HSE06 single point with band energies (8 atoms, 36 k-points, bands at 1 k-point): 64 s on 16 vCPUs (AMD EPYC).", "Our DFT code, r²SCAN DFPT Γ-point phonons, permittivity and Born charges with their ground state (8 atoms, 72 k-points, further k-points of its own for the field's response): 1.8 min on 16 vCPUs (AMD EPYC).", "pydefect, finite-size charge corrections, 31 runs: 2 to 3 s each on 4 vCPUs (AMD EPYC), summing to 72 s.", "Its runs, timed or not, include those on the perfect crystal, and the semilocal search for the defect's structures."]}}